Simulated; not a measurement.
{"compound": "W(C5H5)(allyl)(CO)2", "formula": "C10H10O2W", "g_per_mol": 346.0, "ligands_with_charges_guessed_from_their_bond_lengths": {"C5H5": "c1cc[cH-]c1, bound by 5 C in the start", "allyl": "C=C[CH2-], bound by 3 C in the start", "CO": "[C-]#[O+], bound by 1 C in the start"}, "crystal": "This packing is hypothetical. The start is the measured structure of Cr(C5H5)(allyl)(CO)2 (at 193 K, Norman et al., 2005, doi:10.1021/om050415z; COD 4075999), with its Cr replaced by W. A real crystal of the compound, if there is one, may pack or join in another way, which would probably make it less volatile. Some of its sites were disordered, and only one of each was kept. As it's used here, it's in P2_1/c and is made of molecules, with 8 C10H10O2W in a primitive cell.", "method": "Plane-wave PAW DFT in VASP 6.6.1, at 520 eV, without spin–orbit coupling. rev-vdW-DF2 relaxed the crystal, with its cell and in its starting symmetry unless a mode at Γ proved clearly unstable, and the free molecule. r²SCAN-D4, r²SCAN+rVV10 and, in all but the dearest crystals, PBE0-D4 are single points on those structures. The compound is taken to stay this crystal and to evaporate whole: melting, other crystal forms, the loss of a ligand and decomposition weren't calculated, so a value doesn't show that it can be sublimed. Each molecule is in a cube that keeps it over 9 Å from its images, with a dipole correction. The crystal's k-mesh is 2×2×2 for its energies, in a primitive cell of 12.0×12.5×13.2 Å, and repeats over at least 10.5 Å for its relaxation. PBE0's exact exchange is cut off at 7 Å in both phases. No larger or smaller molecule was tried in the vapour. Its vibrations weren't calculated, so it has no vapour pressure, and the crystal's stability is untested.", "known_errors": ["In a check against measurements, rev-vdW-DF2 met our marks for enthalpies and temperatures, but missed our mark for changes between like compounds. They're mostly halides, carbonyls, cyclopentadienyls and β-diketonates, with no amide or alkoxide. Some vibrations, single points and gases' shapes were redone after its first scores.", "On 69 measured crystals the enthalpy's mean error was 13% in rev-vdW-DF2, 13% in r²SCAN-D4, 19% in r²SCAN+rVV10 and 11% in PBE0-D4, with biases of +8%, +3%, +17% and +3%. Part of that is the measurements', as two of one compound differ by 13% on average, in the 39 that have several. In rev-vdW-DF2 the change between 92 like pairs was off by 14 kJ/mol (81% of its mean size), with the right sign in 40 of the 53 changes of 10 kJ/mol or more.", "On 29, the kelvins at which a measured pressure is reached were off by 8%, 12%, 8% and 12%, in that order of methods, and the pressures by a mean 1.0, 1.6, 1.0 and 1.7 powers of ten. For the 16 metal-organics, hypothetical packings included, log10 of the calculated pressure over the measured one averaged +1.2, +1.9, +0.1 and +2.4, and 9 M(acac)3's entropies of sublimation were 12 to 20% too high, which r²SCAN+rVV10's high enthalpies offset.", "Hypothetical packings were off by 24% in 25 enthalpies and 15% in 6 temperatures, in rev-vdW-DF2. The worst temperature, ZrBr4's, was off by -44%.", "A second DFT program, our DFT code, repeated 44 early crystals' static energies on the same structures. It differed by a mean 1.5% in r²SCAN+rVV10, but was always lower in rev-vdW-DF2: by 4 to 7% for compounds with carbon, and by up to 18% for halides.", "In small crystals, 680 eV (six tested) or finer grids (five) moved the static energies by 0.6% at most. Another 3 Å on the least vacuum and the mesh's least repeat (eleven) moved them by up to 0.3%, or 2% in SbI3. A larger cell for the vibrations moved six crystals' entropies by up to 1.6%, and their lowest optical modes by up to 7%, but in 39 whose first cell had forces of over 0.04 eV/Å it moved the entropy by up to 6%, and in 17 of those a low mode by 10 to 58%. ", "For a random 30 early molecules of over 35 atoms, a longer search of the gas's shapes, from another seed, gained at most 0.6 kJ/mol (0.3% of the static energy). "], "spin": {"net_unpaired_electrons": "0", "about": "No other spin of the crystal's own molecule was calculated."}, "sublimation": [{"change": "W(C5H5)(allyl)(CO)2, crystal → W(C5H5)(allyl)(CO)2, gas", "static_energy_kJ_per_mol": {"rev-vdW-DF2": 100.8, "r²SCAN-D4": 93.1, "r²SCAN+rVV10": 105.3, "PBE0-D4": 93.1, "range": "12.2 kJ/mol, 12% of their mean size"}, "enthalpy_at_298_K_kJ_per_mol_guessed_as_2RT_less": {"rev-vdW-DF2": 95.9, "r²SCAN-D4": 88.2, "r²SCAN+rVV10": 100.3, "PBE0-D4": 88.2, "range": "12.1 kJ/mol, 13% of their mean size"}}], "parts_of_the_first_static_energy_kJ_per_mol": {"parting_the_rigid_molecules_in_rev-vdW-DF2": 104.1, "their_relaxing_in_the_gas_in_rev-vdW-DF2": -3.2, "the_D4_term_of_r²SCAN-D4": 51.2, "the_D4_term_of_PBE0-D4": 88.3}, "in_rev-vdW-DF2": {"mean_bonds_Å": {"relaxed_crystal": {"W–C": 2.256}, "gas": {"W–C": 2.26}}, "crystal": {"density_g_per_cm3": 2.45, "short_contacts_between_molecules_Å": {"O···H": 2.26, "C···H": 2.54, "C···C": 3.15, "W···C": 4.34}, "space_group": "P2_1/c", "hall_symbol": "-P 2ybc", "cell_Å_and_degrees": [12.023, 13.23, 12.478, 90.0, 109.022, 90.0], "fractional_sites": "W 0.9656 0.9794 0.7308; W 0.4991 0.6629 0.7560; O 0.8743 0.1102 0.8940; O 0.8187 0.1259 0.5400; O 0.3209 0.8119 0.8063; O 0.6856 0.8173 0.9008; C 0.9089 0.0634 0.8305; C 0.8742 0.0721 0.6142; C 0.0947 0.0618 0.6554; C 0.1275 0.0583 0.8602; C 0.1531 0.0194 0.7643; C 0.9280 0.8318 0.8172; C 0.0345 0.8129 0.7938; C 0.8360 0.8460 0.7108; C 0.0095 0.8152 0.6739; C 0.8871 0.8353 0.6223; C 0.3905 0.7548 0.7919; C 0.6147 0.7582 0.8480; C 0.4006 0.5667 0.8528; C 0.6163 0.5719 0.9133; C 0.5090 0.5216 0.8556; C 0.3822 0.6722 0.5648; C 0.4116 0.5683 0.5868; C 0.4893 0.7269 0.5812; C 0.5364 0.5582 0.6162; C 0.5848 0.6559 0.6126; H 0.1061 0.0247 0.5814; H 0.0781 0.1430 0.6471; H 0.1126 0.1392 0.8663; H 0.1639 0.0193 0.9414; H 0.2057 0.9509 0.7719; H 0.9177 0.8345 0.9007; H 0.1206 0.7998 0.8563; H 0.7436 0.8588 0.7000; H 0.0734 0.8041 0.6299; H 0.8403 0.8391 0.5317; H 0.3936 0.6055 0.9275; H 0.3185 0.5324 0.7996; H 0.6978 0.5400 0.9072; H 0.6250 0.6120 0.9922; H 0.5095 0.4554 0.8029; H 0.2943 0.7046 0.5404; H 0.3504 0.5068 0.5836; H 0.4962 0.8078 0.5690; H 0.5855 0.4878 0.6375; H 0.6773 0.6728 0.6283"}, "gas": {"W(C5H5)(allyl)(CO)2": {"search": "The learned potential OrbMol-v2 relaxed 24 shaken starts, with any groups turned, and no other isomer tried. DFT relaxed the shape that it has in the crystal's start, and the potential's lowest. They ended within 0.3 kJ/mol. One ring was then turned halfway to its next atom and it was relaxed again, which gained under 0.3 kJ/mol, if anything.", "ligand_atoms_at_bonding_distance": "W has 10 C", "dipole_D": 5.24, "structure_Å": "W -0.020 -0.009 -0.043; O -1.034 2.705 1.128; O -1.761 -1.119 2.304; C -0.674 1.677 0.683; C -1.124 -0.691 1.411; C -1.733 -1.276 -0.992; C -1.296 1.024 -1.699; C -1.145 -0.374 -1.922; C 2.191 0.780 -0.111; C 2.043 -0.023 -1.277; C 2.029 -0.068 1.033; C 1.788 -1.364 -0.864; C 1.778 -1.397 0.559; H -1.535 -2.345 -1.103; H -2.704 -1.036 -0.553; H -2.240 1.404 -1.304; H -0.762 1.718 -2.352; H -0.484 -0.742 -2.711; H 2.411 1.845 -0.092; H 2.103 0.328 -2.305; H 2.119 0.235 2.072; H 1.620 -2.214 -1.523; H 1.627 -2.279 1.176"}}}, "run_times": ["r²SCAN single point on a molecule, to choose its spin, in VASP (23 atoms): 54 s on 16 vCPUs (Intel Xeon).", "rev-vdW-DF2 relaxation of a crystal and its cell in VASP (184 atoms): 5,155 s on 16 vCPUs (Intel Xeon).", "single points on a crystal, up to r²SCAN+rVV10, in VASP (184 atoms): 2,470 s on 16 vCPUs (Intel Xeon).", "single points on a crystal, up to PBE0, in VASP (184 atoms): 15,193 s on 32 vCPUs (AMD EPYC).", "rev-vdW-DF2 single point on a molecule in its crystal's shape, in VASP, 2 runs (23 atoms): 81 to 88 s each on 16 vCPUs (AMD EPYC, Intel Xeon).", "a search of a molecule's shapes, with the learned potential OrbMol-v2 (23 atoms): 73 s on 8 vCPUs (Intel Xeon).", "rev-vdW-DF2 relaxation of a molecule in VASP, 3 runs (23 atoms): 601 to 1,008 s each on 16 vCPUs (AMD EPYC, Intel Xeon).", "single points on a molecule, up to r²SCAN+rVV10, in VASP (23 atoms): 218 s on 16 vCPUs (AMD EPYC).", "single points on a molecule, up to PBE0, in VASP (23 atoms): 147 s on 16 vCPUs (AMD EPYC)."]}